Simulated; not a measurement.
{"formula": "Sr2GeO4", "space_group": "Fddd", "property": "point defect", "of": {"defect": "Cl on O's site"}, "method": {"name": "HSE06 supercell at one k-point, with the atoms held where r²SCAN left them after a search in PBEsol, and corrected for its size", "program": "VASP 6.6.1, with our DFT code for the band gap and the permittivities, and pydefect 0.10.1 for the correction"}, "notes": ["Charges from +1 to −1 were calculated, in a supercell of 56 atoms whose images lie 10.5 Å apart. There, at one mean-value k-point, away from Γ, VASP relaxed eleven defect structures with PBEsol, and then, with r²SCAN, the best at each charge that the defect held. A relaxation stops, often at its first step in the second functional, once it is predicted to gain under 4 meV more in the first or 8 meV in the second, and that gain is counted. One that runs out of steps may have up to 50 meV left. The size correction (after Kumagai and Oba) uses a static permittivity of 7.5 to 9.4 by axis.", "Only the nearest neighbours are listed, so longer bonds may be left out.", "The remaining notes are on the crystal's structure and ground state.", "The gap in r²SCAN is typically 20 to 30% too narrow, by our tests."], "caution": "Some of these results are doubtful; see the notes after them.", "structure": {"origin_choice": 2, "cell": {"a": 6.574, "b": 10.463, "c": 13.05}, "sites": [["Sr", "16f", 0.125, 0.439, 0.125], ["Ge", "8a", 0.125, 0.125, 0.125], ["O", "32h", 0.0327, 0.2689, 0.4441]], "relaxed_in": "r²SCAN", "starting_structure": "a calculated one from the Alexandria database"}, "values": {"host_band_gap_eV": 5.23, "stable_charges": [1, -1], "transition_levels": [{"charges": "+1/-1", "above_valence_band_eV": 4.14, "below_conduction_band_eV": 1.09}]}, "ground_state": {"method": "r²SCAN", "program": "our DFT code", "energy_above_hull_meV_per_atom": 22, "magnetic_order": "none"}, "notes_on_the_results": {"notes": ["VASP then ran HSE06 on three of the defect's structures and on the perfect cell, with the atoms held. Those are the states that were stable in r²SCAN or might become so, and the hybrid hasn't tested any other charge. The valence-band top is the perfect cell's highest level, moved by r²SCAN's step from its k-point to the true top, and the gap of 5.2 eV is HSE06's by our DFT code.", "As the Fermi level rises through the gap, the defect's charge goes from +1 to −1. (+1/−1) lies 4.14 eV above the valence-band top and 1.09 eV below the conduction-band bottom. It takes more than one electron at once (negative U), and there the charge 0 lies 0.19 eV higher.", "Counting from the valence-band top, the study from r²SCAN's energies, in the same gap, has (+1/−1) at 4.03 eV.", "At a charge of +1, it has 1 Ge at 2.26 Å and 3 Sr at 2.74 to 2.89 Å, where O had 1 Ge at 1.77 Å and 3 Sr at 2.48 to 2.57 Å. At a charge of −1, it has 3 Sr at 2.68 to 2.88 Å, 6 O at 2.95 to 3.26 Å and 1 Ge at 3.09 Å, where O had 1 Ge at 1.77 Å, 3 Sr at 2.48 to 2.57 Å and 5 O at 2.75 to 3.42 Å, and lies 0.4 Å off the site, and one Ge atom has moved 1.1 Å away from the defect's site.", "HSE06 often makes so wide a gap too narrow, by a few tenths of an eV or, in the widest, by over 2 eV, so levels may lie further from one edge or both than is given, and one just inside the true gap may be missed.", "The remaining notes are on the crystal's structure and ground state.", "The crystal lies 22 meV per atom above another structure of this formula, one from the Materials Project in space group Pna2_1."], "on_the_method": {"known_error": "Twenty donors' levels were 0.13 eV from measured ones on average, but the eight deeper than 0.1 eV were 0.3 off and the worst 1.2."}}, "run_times": {"this_property": ["Our DFT code, r²SCAN single point (14 atoms, 45 k-points): 10 s on 4 vCPUs (AMD EPYC).", "Our DFT code, HSE06 single point with band energies (14 atoms, 3×3×3 k-mesh, bands at 2 k-points): 27 s on 16 vCPUs (AMD EPYC).", "Our DFT code, r²SCAN single point with band energies (14 atoms, 5×5×5 k-mesh, bands at 4 k-points): 11 s on 4 vCPUs (AMD EPYC).", "Our DFT code, r²SCAN DFPT Γ-point phonons, permittivity and Born charges with their ground state (14 atoms, 45 k-points, further k-points of its own for the field's response): 28 s on 16 vCPUs (AMD EPYC).", "pydefect, finite-size charge corrections, 12 runs: 2 to 3 s each on 4 vCPUs, summing to 26 s.", "Its runs, timed or not, include those on the perfect crystal, and the semilocal search for the defect's structures."]}}